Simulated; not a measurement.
{"formula": "Pb2V2O5(SeO3)2", "space_group": "P-1", "property": "relaxed structure and ground state", "method": {"name": "r²SCAN", "program": "VASP 6.6.1", "in_general": "The crystal is relaxed with density functional theory in VASP, a plane-wave PAW code, using r²SCAN, a meta-GGA functional, with spin. DFT starts from a learned potential's guess (PET-MAD or PET-OMat) where that lies near the starting structure, and from the starting structure too where the guess goes far. A few collinear magnetic orders are tried wherever a moment survives, and the relaxation keeps the starting symmetry unless such an order lowers it. All this is at 0 K, for perfectly ordered crystals, without zero-point energy, spin–orbit coupling, a Hubbard U or long-range dispersion forces. VASP gives the energies, forces and stresses, and our own optimiser moves the atoms and the cell, with the stress corrected for the finite cutoff.", "caveats": ["Spin–orbit coupling, which is left out, may narrow this gap. In our tests on 186 insulators with lead, pooled over methods from PBE and r²SCAN to hybrids and G₀W₀, it took 0.3 eV off the gap in the median, and up to 1.4."]}, "structure": {"cell": {"a": 6.86, "b": 7.191, "c": 9.868, "alpha": 96.61, "beta": 93.51, "gamma": 95.53}, "sites": [["Pb", "2i", 0.1303, 0.4495, 0.2524], ["Pb", "2i", 0.1757, 0.144, 0.8944], ["V", "2i", 0.333, 0.9436, 0.2476], ["V", "2i", 0.3409, 0.8386, 0.5506], ["Se", "2i", 0.3346, 0.6616, 0.9527], ["Se", "2i", 0.3406, 0.4037, 0.5994], ["O", "2i", 0.1181, 0.7506, 0.9229], ["O", "2i", 0.1213, 0.7312, 0.532], ["O", "2i", 0.1344, 0.7834, 0.226], ["O", "2i", 0.2301, 0.3962, 0.7464], ["O", "2i", 0.2574, 0.1221, 0.1767], ["O", "2i", 0.2662, 0.4715, 0.0367], ["O", "2i", 0.3328, 0.0228, 0.4331], ["O", "2i", 0.3666, 0.9738, 0.7077], ["O", "2i", 0.4476, 0.7013, 0.3706], ["O", "2i", 0.451, 0.8198, 0.0893], ["O", "2i", 0.4626, 0.6306, 0.6255]], "relaxed_in": "r²SCAN", "starting_structure": "a measured one from the Crystallography Open Database", "before_relaxation": {"space_group": "P-1", "cell": {"a": 6.832, "b": 7.181, "c": 9.857, "alpha": 96.03, "beta": 93.66, "gamma": 95.45}, "sites": [["Pb", "2i", 0.1366, 0.4492, 0.2531], ["Pb", "2i", 0.1778, 0.1435, 0.8967], ["V", "2i", 0.3343, 0.9421, 0.2479], ["V", "2i", 0.3427, 0.8411, 0.5517], ["Se", "2i", 0.3335, 0.6621, 0.953], ["Se", "2i", 0.3416, 0.403, 0.6021], ["O", "2i", 0.1173, 0.7511, 0.9223], ["O", "2i", 0.1202, 0.7345, 0.5298], ["O", "2i", 0.1332, 0.785, 0.2276], ["O", "2i", 0.2287, 0.3922, 0.7468], ["O", "2i", 0.2608, 0.1207, 0.175], ["O", "2i", 0.2685, 0.4733, 0.0389], ["O", "2i", 0.3345, 0.0283, 0.4327], ["O", "2i", 0.3615, 0.972, 0.7088], ["O", "2i", 0.4472, 0.7025, 0.3676], ["O", "2i", 0.451, 0.8193, 0.0872], ["O", "2i", 0.4632, 0.6279, 0.6275]]}}, "values": {"volume_Å3_per_atom": 14.12, "density_g_per_cm3": 5.88, "formation_energy_eV_per_atom": -1.705, "cohesive_energy_eV_per_atom": 4.7, "band_gap_eV": 2.66, "least_direct_gap_eV": 2.71, "magnetic_order": "none"}, "measured": ["Measured at an unlisted temperature: a = 6.832 Å, b = 7.181 Å, c = 9.857 Å, α = 96.03°, β = 93.66° and γ = 95.45° (Li et al., Inorganic Chemistry, 2010; COD 4315913). The relaxed volume is 0.6% larger. In the measured cell, the relaxed fractional coordinates put every atom within 0.05 Å of its measured place."], "notes_on_the_results": {"notes": ["Relaxed Pb₂V₂O₅(SeO₃)₂: space group P-1, 34 atoms in the primitive cell, 14.12 Å³ per atom, 5.88 g/cm³", "Neighbours: Pb1 has 6 O at 2.39 to 2.81 Å [2 more O at 3.11 to 3.14 Å]. Pb2 has 8 O at 2.47 to 2.88 Å [1 more O at 3.36 Å]. V1 has 6 O (5 at 1.64 to 2.09 and 1 at 2.40 Å) [VO₆ octahedron, uneven bonds, angles 72 to 103°]. V2 has 6 O at 1.62 to 2.35 Å [VO₆ octahedron, uneven bonds, angles 76 to 108°]. Se1 and Se2 have 3 O at 1.68 to 1.76 Å [SeO₃ trigonal pyramid]. O1 has 1 Se at 1.70 Å and 3 Pb (1 at 2.56, 1 at 2.87 and 1 at 2.88 Å). O2 has 1 V at 1.62 Å. O3 has 1 V at 1.68 Å and 2 Pb at 2.44 and 2.50 Å. O4 has 1 Se at 1.68 Å and 2 Pb at 2.47 and 2.81 Å. O5 has 1 V at 1.64 Å and 2 Pb at 2.63 and 2.83 Å. O6 has 1 Se at 1.72 Å and 2 Pb at 2.39 and 2.60 Å. O7 has 3 V (1 at 1.85, 1 at 1.86 and 1 at 2.35 Å, the nearest two 117° apart). O8 has 2 V at 1.72 and 2.09 Å (107° apart) and 1 Pb at 2.59 Å. O9 has 1 Se at 1.73 Å, 2 V at 2.14 and 2.40 Å and 1 Pb at 2.80 Å. O10 has 1 Se at 1.76 Å, 1 V at 1.96 Å (Se–O–V 128°) and 1 Pb at 2.54 Å. O11 has 1 Se at 1.74 Å and 1 V at 1.97 Å (Se–O–V 120°). The shortest V–V distance is 3.08 Å, Pb–V 3.65 Å and Pb–Pb 3.88 Å.", "Formation energy: −1.705 eV per atom, from fcc Pb (space group Fm-3m), bcc V (space group Im-3m), trigonal Se (space group P3_121) and O₂ molecules.", "Magnetism: no moments survive from a start with parallel spins.", "Band gap (r²SCAN): 2.66 eV, indirect, from a point near k = (0.32, 0.12, −0.44) to a point near k = (−0.4, 0.4, 0.33). The least direct gap is 2.71 eV, at a point near k = (0.45, 0.33, −0.57). Spin–orbit coupling, which is left out, may narrow this gap. In our tests on 186 insulators with lead, pooled over methods from PBE and r²SCAN to hybrids and G₀W₀, it took 0.3 eV off the gap in the median, and up to 1.4. Here k is in the reciprocal axes of the conventional cell."]}, "run_times": {"this_calculation": ["The learned potential PET-OMat, first guess at the structure, which DFT may not use (34 atoms): 12 s on 4 vCPUs (AMD EPYC).", "VASP, r²SCAN single point, 2 runs (34 atoms): 11 min (60 k-points) and 43 min (12 k-points, spin-polarised, light settings) on 16 vCPUs (AMD EPYC).", "The learned potential PET-OMat, finite-difference Hessian to precondition DFT's relaxation (34 atoms): 18 s on 4 vCPUs (AMD EPYC).", "VASP, r²SCAN relaxation (34 atoms, 12 k-points, 4 steps): 10 min on 16 vCPUs (AMD EPYC).", "VASP, r²SCAN single point with band energies (34 atoms, 24 k-points, bands at 153 k-points): 71 min on 16 vCPUs (AMD EPYC).", "Together these used 36 vCPU-hours."]}}